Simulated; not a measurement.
{"formula": "MgIr4Si6", "space_group": "I-42m", "property": "band gap", "method": {"name": "HSE06, without phonons or spin–orbit coupling, but for the values that name the coupling", "program": "dft", "known_error": "In our tests HSE06 closed several narrow gaps, of up to 0.3 eV, and an optical one of 0.75 eV. A zero can also be false where the real crystal has a lower symmetry."}, "values": {"band_gap_eV": 0.0, "band_gap_with_spin_orbit_eV": 0.0}, "structure": {"cell": {"a": 6.312, "c": 8.802}, "sites": [["Mg", "2a", 0, 0, 0], ["Ir", "8i", 0.1925, 0.1925, 0.4161], ["Si", "4c", 0, 0.5, 0], ["Si", "8i", 0.1561, 0.1561, 0.7012]], "relaxed_in": "r²SCAN", "starting_structure": "a guess, made by putting other elements into a known structure and scaling its cell"}, "ground_state": {"method": "r²SCAN", "program": "dft", "energy_above_hull_meV_per_atom": 74, "band_gap_eV": 0.0, "band_gap_with_spin_orbit_eV": 0.0, "magnetic_order": "none"}, "notes_on_the_results": {"notes": ["When HSE06 is made self-consistent with spin–orbit coupling, there is still no gap."]}, "run_times": {"this_property": ["HSE06 single point with band energies (11 atoms, 5×5×5 k-mesh, bands at 7 k-points): 28 s on 16 vCPUs (AMD EPYC).", "r²SCAN+SOC single point with band energies (11 atoms, 144 k-points, with a search for the band edges over many further k-points): 16 s on 16 vCPUs (AMD EPYC).", "HSE06+SOC single point with band energies (11 atoms, 5×5×5 k-mesh, bands at 3 k-points): 2.9 min on 32 vCPUs (AMD EPYC).", "Together these used 1.7 vCPU-hours."]}}